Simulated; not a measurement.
{"formula": "ThO2", "space_group": "Fm-3m", "property": "effective masses", "method": {"name": "r²SCAN without spin–orbit coupling or phonons, as the bare bands' conductivity masses, averaged over each edge's carriers at 300 K", "program": "The DFT code and BoltzTraP2 26.3.1", "known_error": "We have no test on the bands of thorium, whose masses depend strongly on the functional."}, "notes": ["The distance to the next band is the least at one k-point, among the states within 0.1 eV of the edge.", "In reality an actinide's 5f bands are much changed by spin–orbit coupling and by correlation, which are left out, so the figures for any edge that is made of them are only a rough guide.", "Coordinates of k are in the reciprocal axes of the conventional cell.", "The remaining notes are on the crystal's structure and ground state.", "The gap in r²SCAN is typically 20 to 30% too narrow, by our tests."], "values": {"electron_mass_mₑ": 2.0, "electron_density_of_states_mass_mₑ": 13, "effective_density_of_conduction_states_at_300_K_per_cm3": 1.1e+21, "conduction_bottom_at": "near k = (0.66, 0.66, 0)", "distance_to_the_next_conduction_band_eV": 1.13, "hole_mass_mₑ": 1.3, "hole_density_of_states_mass_mₑ": 7.0, "effective_density_of_valence_states_at_300_K_per_cm3": 4.6e+20, "valence_top_at": "near k = (0.52, 0.52, 0)", "distance_to_the_next_valence_band_eV": 0.79}, "structure": {"cell": {"a": 5.602}, "sites": [["Th", "4a", 0, 0, 0], ["O", "8c", 0.25, 0.25, 0.25]], "relaxed_in": "r²SCAN", "starting_structure": "a measured one from the Crystallography Open Database"}, "ground_state": {"method": "r²SCAN", "program": "dft", "energy_above_hull_meV_per_atom": 0, "magnetic_order": "none"}, "run_times": {"this_property": ["r²SCAN single point with band energies, 6 runs (3 atoms, 6×6×6 k-mesh): from 3 s to 6 s (both of those: bands at 320 k-points) on 4 vCPUs (AMD EPYC), summing to 29 s.", "BoltzTraP2, band interpolation and Boltzmann transport (3 atoms, 3 bands, 554 irreducible k-points): 11 s on 4 vCPUs (Intel Xeon).", "Together these used 2.7 vCPU-minutes."]}}